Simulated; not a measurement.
{"formula": "CaPtBi2", "space_group": "P4/nmm", "property": "plasma frequency and Fermi velocity", "method": {"name": "r²SCAN+rVV10", "program": "The DFT code and BoltzTraP2 26.3.1", "known_error": "In our tests on 28 metals, its plasma frequencies missed the measured ones by 13% in the median and were mostly too high, most of all in the magnets Fe and FeSn, at 1.7 and 2.6 times the measured."}, "notes": ["BoltzTraP2 interpolated the bands from 1617 irreducible k-points. The sums over the Fermi surface are at 300 K, without spin–orbit coupling. The plasma frequency is Drude's, unscreened. All electrons are taken to have one mean free path λ, which isn't calculated. Correlations that make electrons heavier are left out."], "structure": {"origin_choice": 2, "cell": {"a": 4.662, "c": 9.45}, "sites": [["Ca", "2c", 0.25, 0.25, 0.2301], ["Pt", "2a", 0.75, 0.25, 0], ["Bi", "2b", 0.75, 0.25, 0.5], ["Bi", "2c", 0.25, 0.25, 0.8362]], "relaxed_in": "r²SCAN+rVV10", "starting_structure": "a calculated one from the Alexandria database"}, "values": {"plasma_frequency_eV": 5.02, "rms_fermi_velocity_1e5_m_per_s": 7.47, "resistivity_times_mean_free_path_1e-16_ohm_m2": 16.5, "lowest_plasma_frequency_eV": 2.38, "highest_plasma_frequency_eV": 5.91, "resistivity_times_mean_free_path_along_best_axis_1e-16_ohm_m2": 12.3, "resistivity_times_mean_free_path_along_worst_axis_1e-16_ohm_m2": 51.9}, "ground_state": {"method": "r²SCAN+rVV10", "program": "dft", "energy_above_hull_meV_per_atom": 64, "magnetic_order": "none"}, "notes_on_the_results": {"notes": ["The plasma frequency is 5.91 eV in the ab plane and 2.38 along c, with a root mean square of 5.02. On their own k-mesh, these sums have 0.44 states per eV and atom at the Fermi level.", "The resistivity times λ is 12.3 × 10⁻¹⁶ Ω m² in the ab plane and 51.9 along c, with a harmonic mean of 16.5."]}, "run_times": {"this_property": ["r²SCAN+rVV10 single point with band energies (8 atoms, 216 k-points, bands at 50 k-points): 15 s on 4 vCPUs (AMD EPYC).", "r²SCAN+rVV10 single point with band energies, 8 runs (8 atoms, 216 k-points): from 8 s (bands at 108 k-points) to 33 s (bands at 1,617 k-points) on 16 vCPUs (AMD EPYC), summing to 2.6 min.", "BoltzTraP2, band interpolation and Boltzmann transport, 5 runs (8 atoms): from 5 s (6 bands, 50 irreducible k-points) to 28 s (6 bands, 1,617 irreducible k-points) on 4 vCPUs (AMD EPYC), summing to 59 s.", "Together these used 46 vCPU-minutes."]}}